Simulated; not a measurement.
{"formula": "Gd4SnSe3", "space_group": "I4/mmm", "property": "magnetic ground state among collinear orders", "method": {"name": "r²SCAN+rVV10", "program": "dft", "known_error": "On compounds whose moments are Gd's in our tests, it told rightly whether a magnet has a net moment or is an antiferromagnet in 74 of 88, and gave a net moment to 14 of the 68 antiferromagnets. Its competing phases and elements may have used any of our builds. Put on one zero, their energies agreed within 0.13 meV per atom in nine of ten, but about one magnetic run in fifty ended in another state."}, "notes": ["The moments are spins alone, and a site's is that within a sphere whose radius is about 0.4 of its atom's shortest bond.", "A label such as Gd1 counts that element's sites, in the structure's order.", "The values with spin–orbit coupling rest on a further run, with no atom moved and the spins started along c. All the others leave it out."], "caution": "Some of these results are doubtful; see the notes after them.", "values": {"magnetic_order": "antiferromagnetic", "kind_of_order_is_decided_in_this_method": true, "net_moment_μB_per_formula_unit": 0.0, "site_moments_μB": {"Gd1": [7.06, -7.06], "Gd2": [7.07, -7.07]}, "with_spin_orbit": {"sizes_of_spin_moments_μB": {"Gd": 7.04}}, "without_it_on_the_same_k_points": {"sizes_of_spin_moments_μB": {"Gd": 7.07}}, "list_of_orders": [{"order": "the ground state's order (spins opposed in half of the Gd1–Gd2 pairs at 4.17 Å, half of the Gd1–Gd1 pairs at 4.19 Å, all of the Gd2–Gd2 pairs at 5.85 Å, all of the bridged Gd1–Gd1 pairs at 5.93 Å and all of the Gd2–Gd2 pairs at 5.93 Å)", "energy_meV_per_magnetic_atom": -27}, {"order": "spins opposed in half of the Gd1–Gd2 pairs at 4.17 Å, half of the Gd1–Gd1 pairs at 4.19 Å, none of the Gd2–Gd2 pairs at 5.85 Å, all of the bridged Gd1–Gd1 pairs at 5.93 Å and all of the Gd2–Gd2 pairs at 5.93 Å", "energy_meV_per_magnetic_atom": -26}, {"order": "spins opposed in half of the Gd1–Gd2 pairs at 4.17 Å, half of the Gd1–Gd1 pairs at 4.19 Å, all of the Gd2–Gd2 pairs at 5.85 Å, half of the bridged Gd1–Gd1 pairs at 5.93 Å and all of the Gd2–Gd2 pairs at 5.93 Å", "energy_meV_per_magnetic_atom": -26}, {"order": "parallel spins", "energy_meV_per_magnetic_atom": 0}]}, "structure": {"cell": {"a": 5.928, "c": 11.856}, "sites": [["Gd", "4c", 0, 0.5, 0], ["Gd", "4e", 0, 0, 0.2534], ["Sn", "2a", 0, 0, 0], ["Se", "2b", 0, 0, 0.5], ["Se", "4d", 0, 0.5, 0.25]], "relaxed_in": "r²SCAN+rVV10", "starting_structure": "a calculated one, made by putting other elements into a structure from the Materials Project or the Crystallography Open Database and relaxing it with the learned potential PET-OMat"}, "ground_state": {"method": "r²SCAN+rVV10", "program": "dft", "energy_above_hull_meV_per_atom": 0}, "notes_on_the_results": {"notes": ["By their coarse meshes of k-points, the list's energies can be several meV off.", "Spins are opposed in half of the Gd1–Gd2 pairs at 4.16 Å and in half of the Gd1–Gd1 pairs at 4.19 Å. The pairs that Se bridges at over 140° are Gd–Se–Gd at 5.85 Å (180°) and 5.93 Å (178 to 180°), all opposed.", "This is the lowest state found from 13 collinear starts. The list's distances and energies, per Gd, are from rougher runs with fewer k-points, on the structure relaxed from parallel spins. With the two compared states relaxed and with the full k-points, this state lies 30 meV per Gd below parallel spins. The list leaves out further states, from −25 up.", "In its magnetic order, a distortion strains the crystal by up to 0.3%, which is averaged out in the structure that is given.", "r²SCAN+rVV10 can choose the wrong magnetic order in a metal."]}}